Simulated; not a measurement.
{"formula": "SrAg2RuCl8", "space_group": "P-1", "property": "magnetic ground state among collinear orders", "method": {"name": "r²SCAN+rVV10", "program": "dft", "known_error": "On insulators without a U in our tests, it told rightly whether a magnet has a net moment or is an antiferromagnet in 124 of 135, missed measured ordered moments by 0.4 μB on average, and gave an order to 9 of 22 that really have none. Its competing phases and elements may have used any of our builds. Put on one zero, their energies agreed within 0.13 meV per atom in nine of ten, but about one magnetic run in fifty ended in another state."}, "notes": ["The moments are spins alone, and a site's is that within a sphere whose radius is about 0.4 of its atom's shortest bond. That holds only a third to three quarters of a 4d or 5d ion's spin.", "A label such as Cl2 counts that element's sites, in the structure's order.", "Without a U, the gap in r²SCAN+rVV10 of a compound with moments on an open d shell can be several times too narrow."], "caution": "Some of these results are doubtful; see the notes after them.", "structure": {"cell": {"a": 6.329, "b": 6.198, "c": 8.152, "alpha": 66.22, "beta": 87.2, "gamma": 78.38}, "sites": [["Ag", "2i", 0.4771, 0.2519, 0.2237], ["Sr", "1a", 0, 0, 0], ["Ru", "1b", 0, 0, 0.5], ["Cl", "2i", 0.0345, 0.2967, 0.209], ["Cl", "2i", 0.1407, 0.2185, 0.6314], ["Cl", "2i", 0.3432, 0.8015, 0.4831], ["Cl", "2i", 0.4336, 0.7272, 0.0902]], "relaxed_in": "r²SCAN+rVV10", "starting_structure": "a calculated one from the Alexandria database"}, "values": {"magnetic_order": "antiferromagnetic", "kind_of_order_is_decided_in_this_method": true, "net_moment_μB_per_formula_unit": 0.0, "site_moments_μB": {"Ru": [1.15, -1.15], "Cl2": [0.03, -0.03], "Cl3": [0.09, -0.09]}, "list_of_orders": [{"order": "the ground state's order (spins opposed in none of the Ru–Ru pairs at 6.20 Å, all at 6.33 Å and all at 8.01 Å)", "energy_meV_per_magnetic_atom": -13.5}, {"order": "spins opposed in none of the Ru–Ru pairs at 6.20 Å, all at 6.33 Å and none at 8.01 Å", "energy_meV_per_magnetic_atom": -12.8}, {"order": "spins opposed in all of the Ru–Ru pairs at 6.20 Å, all at 6.33 Å and all at 8.01 Å", "energy_meV_per_magnetic_atom": -11.8}, {"order": "spins opposed in all of the Ru–Ru pairs at 6.20 Å, all at 6.33 Å and none at 8.01 Å", "energy_meV_per_magnetic_atom": -11.3}, {"order": "parallel spins", "energy_meV_per_magnetic_atom": 0}]}, "ground_state": {"method": "r²SCAN+rVV10", "program": "dft", "energy_above_hull_meV_per_atom": 51}, "notes_on_the_results": {"notes": ["By their coarse meshes of k-points, the list's energies can be several meV off.", "The crystal's relaxation moved far from the starting structure.", "Spins are parallel out to 6.20 Å, and opposed in all of the Ru–Ru pairs at 6.33 Å and in all at 7.92 Å. The spins form alternating (1 0 −1) layers, 4.9 Å apart. With its spins parallel, the net moment is 2.00 μB per formula unit, which counts the spin outside the spheres too.", "This is the lowest state found from 13 collinear starts. The list's distances and energies, per Ru, are from rougher runs with fewer k-points, on the structure relaxed from parallel spins. With the full k-points, and relaxed only where that promised a gain, this state lies 13.4 meV per Ru below parallel spins. Relaxing this order promised next to no gain, so its structure is the one to which the parallel start relaxed. The list leaves out further states, from −2.4 up.", "The ground state leaves out spin–orbit coupling, which is strong on Ru, and can change or remove the moments, and with them the order and any gap."]}}